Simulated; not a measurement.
{"formula": "BiMn2O2(PO4)", "space_group": "Pnma", "property": "electric field gradients and quadrupole couplings", "method": {"name": "r²SCAN+U (U = 1.7 eV on Mn)", "program": "dft", "known_error": "In our tests on 74 crystals, none a known magnet or with a U, 83 quadrupole couplings lay typically 10% from the measured ones, but small ones can be far off, and in four salts with nearly degenerate d orbitals Fe's Mössbauer splittings were mostly 1.6 to 3 times too large."}, "notes": ["The gradients are for atoms at rest. Vzz is the tensor's principal value of largest size. A coupling is the size of eQVzz/h, for the isotope's tabulated quadrupole moment Q (Stone, IAEA, INDC(NDS)-0833, 2021, and for Bi arXiv:2503.19488). A site's number counts its element's sites in the structure's order. The gradients are calculated with harder PAW data than usual, which can change the gradients at elements other than Bi by about a tenth.", "Spin–orbit coupling is left out, which can move the gradients at and beside Bi. In our tests it moved some heavy elements' by next to nothing, and Bi's in Bi₂Se₃ by over half.", "The gradients are those of the magnetic state, whose order, uneven filling of the orbitals or slight distortion can give a site a gradient or an asymmetry that the structure's symmetry forbids. Where it makes a site's atoms differ, the largest is given. An NQR line leaves out the hyperfine field of that order, which would split it.", "The remaining notes are on the crystal's structure and ground state.", "In our tests on oxides, the gap in r²SCAN with a U missed measured ones by 0.5 eV on average, and was about as often too wide as too narrow.", "With spin–orbit coupling a gap in r²SCAN+U is usually too narrow, so it needn't be nearer the real one than the gap without.", "r²SCAN+U can choose the wrong magnetic order, or give one to a crystal that really has none."], "caution": "Some of these results are doubtful; see the notes after them.", "structure": {"cell": {"a": 12.091, "b": 5.389, "c": 8.109}, "sites": [["Bi", "4c", 0.0947, 0.25, 0.0123], ["Mn", "4c", 0.3982, 0.25, 0.1902], ["Mn", "4c", 0.4017, 0.25, 0.7931], ["P", "4c", 0.1974, 0.25, 0.4685], ["O", "4c", 0.2394, 0.25, 0.2891], ["O", "4c", 0.294, 0.25, 0.5902], ["O", "8d", 0.0057, 0.5027, 0.8341], ["O", "8d", 0.1263, 0.013, 0.492]], "relaxed_in": "r²SCAN+U (U = 1.7 eV on Mn)", "starting_structure": "a calculated one from the Materials Project"}, "values": {"sites": {"Bi": {"Vzz_1e21_V_per_m2": -44.4, "asymmetry": 0.3, "Vzz_axis": "at 46° to its shortest bond (to O)", "isotope": "209Bi", "quadrupole_coupling_size_MHz": 453, "highest_NQR_line_MHz": 74.9}, "Mn1": {"Vzz_1e21_V_per_m2": 4.02, "asymmetry": 0.6, "isotope": "55Mn", "quadrupole_coupling_size_MHz": 32.1, "highest_NQR_line_MHz": 9.08}, "Mn2": {"Vzz_1e21_V_per_m2": 5.04, "asymmetry": 0.44, "isotope": "55Mn", "quadrupole_coupling_size_MHz": 40.2, "highest_NQR_line_MHz": 11.7}, "P": {"Vzz_1e21_V_per_m2": -0.67, "asymmetry": 0.6}, "O1": {"Vzz_1e21_V_per_m2": 8.3, "asymmetry": 0.4, "isotope": "17O", "quadrupole_coupling_size_MHz": 5.14, "highest_NQR_line_MHz": 1.5}, "O2": {"Vzz_1e21_V_per_m2": 9.12, "asymmetry": 0.05, "isotope": "17O", "quadrupole_coupling_size_MHz": 5.65, "highest_NQR_line_MHz": 1.69}, "O3": {"Vzz_1e21_V_per_m2": 3.86, "asymmetry": 0.82, "isotope": "17O", "quadrupole_coupling_size_MHz": 2.39, "highest_NQR_line_MHz": 0.651}, "O4": {"Vzz_1e21_V_per_m2": 9.01, "asymmetry": 0.31, "isotope": "17O", "quadrupole_coupling_size_MHz": 5.57, "highest_NQR_line_MHz": 1.64}}}, "ground_state": {"method": "r²SCAN+U", "program": "dft", "energy_above_hull_meV_per_atom": 0, "magnetic_order": "antiferromagnetic"}, "notes_on_the_results": {"notes": ["By Löwdin's projections, Bi's p orbital along the axis of Vzz holds 0.69 electrons, and the two across it 0.52 each on average. These counts move charge from anions to cations, so they compare only between sites with like neighbours, and to about 0.03 electron. In our tests an imbalance of under 0.2 electron followed the gradient poorly.", "Where the asymmetry is near 1, Vzz's sign and axis say little.", "The remaining notes are on the crystal's structure and ground state.", "The ground state's band edges weren't searched for again with spin–orbit coupling, so its gap with that may be too wide."]}, "run_times": {"this_property": ["r²SCAN+U single point with electric field gradients (40 atoms, 105 k-points, spin-polarised, 800 eV cutoff): 4.5 min on 16 vCPUs (AMD EPYC).", "r²SCAN+U single point (40 atoms, 105 k-points, spin-polarised): 69 s on 16 vCPUs (AMD EPYC).", "Together these used 91 vCPU-minutes."]}}